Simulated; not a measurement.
{"formula": "V2SiO4", "space_group": "Pnma", "property": "dielectric response", "method": {"name": "r²SCAN+U (U = 1 eV on V) finite displacements for the vibrations and the Born charges, by forces and Berry phases, and HSE06 perturbation theory for the electronic permittivity, at 0 K, in its magnetic order and averaged over that order's domains", "program": "dft", "known_error": "In our tests of this method on magnetic insulators in which HSE06 gave a value, most of them with a U, the electronic permittivity was typically 5% from the measured one (12 crystals, whose mean errors reached 10%), and the static one typically 7% (15, many measured at room temperature, whose mean errors reached 21%)."}, "notes": ["Perturbation theory here doesn't take r²SCAN with spin, so the electronic permittivity is HSE06's, on the same structure.", "The indices and the reflectance, at normal incidence, hold well below the gap and above the vibrations, and the polarisability is by Clausius and Mossotti's relation. A single permittivity is a mean over directions, and the single index and the reflectance follow from the mean electronic permittivity. The principal indices are listed lowest first, and the birefringence is their spread.", "Tensors have x along a and y in the plane of a and b, and a Born tensor is that of the atom at its site's listed position, with a row for each direction of the field. An element's sites are numbered in the structure's order.", "The listed frequencies are harmonic, at Γ and transverse, with each degenerate set given once. Stability away from Γ wasn't calculated.", "The remaining notes are on the crystal's structure and ground state.", "A non-collinear magnetic order, of which none was calculated, may be lower.", "In our tests on oxides, the gap in r²SCAN with a U missed measured ones by 0.5 eV on average, and was about as often too wide as too narrow.", "r²SCAN+U can choose the wrong magnetic order, or give one to a crystal that really has none."], "caution": "The crystal's structure or ground state is in some doubt; see the notes after the results.", "structure": {"cell": {"a": 10.484, "b": 6.076, "c": 4.862}, "sites": [["V", "4a", 0, 0, 0], ["V", "4c", 0.2274, 0.25, 0.494], ["Si", "4c", 0.4053, 0.25, 0.9281], ["O", "4c", 0.05, 0.25, 0.7066], ["O", "4c", 0.405, 0.25, 0.2605], ["O", "8d", 0.1614, 0.5362, 0.2786]], "relaxed_in": "r²SCAN+U (U = 1 eV on V)", "starting_structure": "a calculated one from the Alexandria database"}, "values": {"static_permittivity": 6.23, "electronic_permittivity": 3.54, "ionic_permittivity": 2.69, "refractive_index": 1.88, "principal_refractive_indices": [1.855, 1.89, 1.9], "birefringence": 0.045, "reflectance_below_the_gap": 0.094, "electronic_polarisability_Å3_per_formula_unit": 8.48, "static_permittivity_tensor": [[6.09, 0, 0], [0, 6.19, 0], [0, 0, 6.41]], "electronic_permittivity_tensor": [[3.44, 0, 0], [0, 3.61, 0], [0, 0, 3.57]], "born_charges_e": [{"site": "V1", "mean": 1.89, "tensor": [[1.61, -0.42, 0.16], [-0.4, 1.94, -0.29], [0.07, -0.19, 2.11]]}, {"site": "V2", "mean": 2.03, "tensor": [[2.35, 0, 0.12], [0, 2.02, 0], [0.02, 0, 1.73]]}, {"site": "Si", "mean": 3.18, "tensor": [[2.77, 0, 0.03], [0, 2.99, 0], [-0.01, 0, 3.77]]}, {"site": "O1", "mean": -1.76, "tensor": [[-1.93, 0, 0.09], [0, -1.62, 0], [0.24, 0, -1.74]]}, {"site": "O2", "mean": -1.81, "tensor": [[-1.47, 0, -0.01], [0, -1.49, 0], [-0.02, 0, -2.45]]}, {"site": "O3", "mean": -1.76, "tensor": [[-1.67, 0.14, 0.01], [0.17, -1.92, 0.04], [-0.07, 0.22, -1.71]]}], "infrared_active_frequencies_cm-1": [125, 167, 170, 193, 207, 221, 228, 235, 251, 257, 288, 345, 347, 352, 367, 379, 382, 390, 401, 402, 453, 474, 481, 492, 504, 527, 545, 562, 820, 826, 856, 867, 916, 954, 955], "permittivity_that_each_adds": [0.0, 0.01, 0.0, 0.01, 0.01, 0.01, 0.0, 0.0, 0.02, 0.0, 0.01, 0.04, 0.1, 0.36, 0.13, 0.01, 0.02, 0.1, 0.32, 0.04, 0.0, 0.0, 0.37, 0.2, 0.08, 0.04, 0.27, 0.0, 0.01, 0.0, 0.16, 0.19, 0.0, 0.19, 0.0], "other_optical_frequencies_cm-1": [104, 140, 156, 169, 194, 198, 218, 224, 227, 265, 287, 290, 298, 307, 308, 316, 321, 331, 344, 369, 371, 373, 378, 379, 393, 440, 448, 449, 453, 458, 480, 512, 541, 549, 553, 573, 590, 819, 826, 848, 854, 873, 874, 882, 958, 965], "highest_polar_longitudinal_frequency_cm-1": 1042}, "ground_state": {"method": "r²SCAN+U", "program": "dft", "energy_above_hull_meV_per_atom": 27, "magnetic_order": "antiferromagnetic", "kind_of_order_is_decided_in_this_method": false}, "notes_on_the_results": {"notes": ["Of the 2.69 that the ions add to the mean permittivity, 0.37 comes from the vibration at 481 cm⁻¹ (kinetic energy 78% O and 16% Si), 0.36 from that at 352 cm⁻¹ (51% V, 32% O and 17% Si) and 0.32 from that at 401 cm⁻¹ (50% V, 37% O and 13% Si). The polar vibrations' mean frequency, weighted by what each adds and taken over inverse squares, is 456 cm⁻¹. That leaves out those under 345 cm⁻¹, which together add only 0.06.", "The lowest optical vibration's kinetic energy is 52% V, 34% O and 14% Si, and the highest one's 57% O and 43% Si.", "The structure's symmetry forbids piezoelectricity.", "For comparison, the crystal was relaxed again and calculated wholly in PBEsol, with a U of 2.4 eV on V. Its volume there is 0.9% smaller. That gives a mean electronic permittivity of 4.08 and a static one of 6.82, with the lowest vibration at 101 cm⁻¹. That relaxation, and any run in PBEsol with phonons or Berry phases, count in this record's times, but not in its values.", "The remaining notes are on the crystal's structure and ground state.", "The crystal lies 27 meV per atom above another structure of this formula, one from the Materials Project in space group Fd-3m.", "The magnetic order is undecided, since the lowest states are too close to rank with confidence.", "In its magnetic order, a distortion shifts atoms by up to 0.04 Å, which is averaged out in the structure that is given."]}, "run_times": {"this_property": ["r²SCAN+U finite-difference Γ-point phonons with their ground state (28 atoms, 48 k-points, spin-polarised): 41 min on 16 vCPUs (AMD EPYC).", "r²SCAN+U single point with Berry-phase polarisation, 43 runs (28 atoms, 90 k-points, spin-polarised): 2.4 to 5.2 min each on 16 vCPUs, summing to 2.3 h.", "HSE06 single point (28 atoms, 18 k-points, spin-polarised): 87 s on 16 vCPUs (AMD EPYC).", "HSE06 DFPT permittivity and Born charges with their ground state (28 atoms, 18 k-points, spin-polarised): 17 min on 32 vCPUs (AMD EPYC).", "PBEsol+U single point (28 atoms, 36 k-points, spin-polarised): 49 s on 4 vCPUs (AMD EPYC).", "PBEsol+U single point (28 atoms, 126 k-points, spin-polarised): 26 s on 16 vCPUs (AMD EPYC).", "PBEsol+U relaxation (28 atoms, 36 k-points, spin-polarised, 5 steps): 19 s on 16 vCPUs (AMD EPYC).", "PBEsol+U single point with band energies, 3 runs (28 atoms, 126 k-points, spin-polarised): from 36 s (bands at 15 k-points) to 58 s (bands at 93 k-points) on 16 vCPUs (AMD EPYC), summing to 2.2 min.", "PBEsol+U DFPT Γ-point phonons, permittivity and Born charges with their ground state (28 atoms, 48 k-points, 192-point k-mesh for the field's response in a reduced basis, spin-polarised): 41 min on 16 vCPUs (AMD EPYC).", "Together these used 69 vCPU-hours."]}}